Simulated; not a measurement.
{"formula": "MgTa2N4", "space_group": "Cmcm", "property": "refractive index and optical absorption", "method": {"name": "r²SCAN by independent particles, moved to HSE06's gap, without excitons, local fields, phonons or spin–orbit coupling", "program": "dft", "known_error": "In our tests on 54 crystals with direct gaps over 1.2 eV, it missed the refractive index measured below the gap by 3% on average, while Abbe numbers were about a quarter too high, and absorption near the edge was often only half the measured."}, "notes": ["The onsets share the error of HSE06's gap. In our tests on 150 semiconductors to which it gave 1 to 4 eV, HSE06 missed the measured gap by 0.3 eV on average, and was up to about 1 eV too narrow in ionic ones."], "caution": "Some of these results are doubtful; see the notes after them.", "structure": {"cell": {"a": 3.017, "b": 9.892, "c": 10.418}, "sites": [["Mg", "4c", 0, 0.1127, 0.25], ["Ta", "8f", 0, 0.3682, 0.0811], ["N", "4a", 0, 0, 0], ["N", "4c", 0, 0.4583, 0.25], ["N", "8f", 0, 0.2631, 0.6142]], "relaxed_in": "r²SCAN", "starting_structure": "a calculated one from the Alexandria database"}, "values": {"refractive_index_at_long_wavelengths": 3.07, "electronic_permittivity": 9.42, "refractive_index_at_589_nm": 3.61, "refractive_index_at_589_nm_by_polarisation": {"along a": 3.93, "along b": 3.59, "along c": 3.3}, "birefringence_at_long_wavelengths": 0.303, "birefringence_at_589_nm": 0.634, "abbe_number": null, "onset_of_direct_absorption_at_1_per_μm_eV": 2.15, "onset_above_band_gap_eV": 0.86, "onset_of_direct_absorption_at_10_per_μm_eV": 2.41, "direct_absorption_at_589_nm_per_μm": 0.58, "efficiency_of_an_ideal_solar_cell_0.5_μm_thick_by_direct_absorption_percent": 10.8}, "ground_state": {"method": "r²SCAN", "program": "dft", "energy_above_hull_meV_per_atom": 89, "magnetic_order": "none"}, "notes_on_the_results": {"notes": ["Every transition is moved up by 0.60 eV, which makes the least direct gap 1.86 eV, as in HSE06. The band gap in HSE06 is 1.29 eV, and without phonons nothing is absorbed between the two.", "The transition across r²SCAN's least direct gap, at Γ, is weak: its Kane energy 2|p|²/m is 0.03 eV, as a mean over polarisations (0.00 along a, 0.00 along b and 0.09 along c). The first transition at that point whose mean Kane energy is 1 eV or more lies 0.31 eV higher.", "Some polarisation reaches 1 per μm at 2.08 eV, and at 2.23 eV all of them do, a spread of 0.15 eV. By axis, it is first reached at 2.22 eV along a, 2.08 eV along b and 2.17 eV along c.", "Up to 9 eV, the mean ε₂, smoothed, has peaks of 6.1 at 2.7 eV, 10 at 3.7 eV and 11 at 4.5 eV.", "Light of 589 nm lies above the direct gap, so the index there is the real part of a complex one, which we haven't tested and which can change fast with the wavelength. The mean index rises by 0.4723 from 656 to 486 nm, for an Abbe number of 5.5, which doesn't count, since the crystal absorbs at or near those wavelengths.", "Sunlight (AM1.5G) offers 36.0 mA/cm² above the band gap of 1.29 eV, of which a film 500 nm thick on a mirror, with no reflection at its front, absorbs 12.1 by direct transitions. With only the radiative loss of a perfect absorber with that gap, a film's efficiency would be 10.8%. With so indirect a gap a real film also absorbs with a phonon's help, as silicon does, and could be far more efficient.", "The remaining notes are on the crystal's structure and ground state.", "At its size, the gap in r²SCAN is typically 20 to 40% too narrow, by our tests, and can be under half the real one."]}, "run_times": {"this_property": ["HSE06 single point with band energies (14 atoms, 96 k-points, bands at 2 k-points): 29 s on 16 vCPUs (AMD EPYC).", "r²SCAN single point with independent-particle optics, 2 runs (14 atoms, 216 k-points): 17 s (1 k-point for the optics, 38 empty bands) and 6.8 min (57 empty bands) on 4 vCPUs (AMD EPYC).", "Together these used 36 vCPU-minutes."]}}